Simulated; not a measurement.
{"formula": "ZrNiSn", "space_group": "F-43m", "property": "Seebeck coefficient against doping and temperature", "of": {"carriers": "electrons"}, "method": {"name": "Boltzmann equation at a constant relaxation time, on HSE06's bands with spin–orbit coupling, as our own script fitted them to its levels and r²SCAN's", "program": "The DFT code and BoltzTraP2 26.3.1", "known_error": "In our tests on 16 doped crystals with gaps under 1 eV in r²SCAN, it missed 66 measured coefficients by 20 μV/K in the median, and nine in ten by under 70."}, "notes": ["BoltzTraP2 interpolated the bands from 165 k-points that symmetry leaves distinct, and misses further points near the edges by about 3 meV.", "The undoped values hang on the gap, and the coefficient above all on the assumption that electrons and holes have the same relaxation time. At 300 K they hold only for a perfect crystal, since a real one's defects can outnumber so few carriers. At 300 K the coefficient can be tens of μV/K off, since the sums count no state over 18 kT from the Fermi level.", "Each mass is that of one parabolic band with as many electrons and the same conductivity or Seebeck coefficient. Those are of the electrons alone, and count the undoped crystal's own among them.", "While one sign of carrier conducts, the coefficient depends on how the relaxation time changes with energy, and not on its length. The second set of values has scattering in proportion to the density of states, which in doped crystals missed measurements by more, nearly always falling short, and sometimes had the wrong sign.", "The highest power factor is sought among the dopings of 10¹⁷ to 10²¹ per cm³ that give the coefficient the carriers' own sign, and leave the Fermi level within 0.5 eV of the gap.", "Doping only moves the Fermi level in the static crystal's bands, which is crude at 10²¹ per cm³. Phonon drag and polarons are left out, and whether the crystal can be so doped or so heated isn't calculated.", "The remaining notes are on the crystal's structure and ground state.", "In an intermetallic compound, boride, carbide or silicide of a transition metal, the gap in r²SCAN can be too wide as well as too narrow."], "caution": "The crystal's structure or ground state is in some doubt; see the notes after the results.", "structure": {"cell": {"a": 6.114}, "sites": [["Zr", "4a", 0, 0, 0], ["Ni", "4c", 0.25, 0.25, 0.25], ["Sn", "4b", 0.5, 0.5, 0.5]], "relaxed_in": "r²SCAN", "starting_structure": "a calculated one from the Materials Project"}, "values": {"net_doping_per_cm3": [1e+18, 1e+19, 1e+20, 1e+21], "seebeck_coefficient_microvolt_per_K": {"300 K": [-522, -325, -143, -38], "600 K": [-454, -410, -221, -73], "900 K": [-159, -312, -269, -105]}, "seebeck_coefficient_with_scattering_by_density_of_states_microvolt_per_K": {"300 K": [-475, -280, -106, -20], "600 K": [-483, -363, -176, -42], "900 K": [-274, -332, -221, -65]}, "conductivity_over_relaxation_time_1e18_per_ohm_m_s": {"300 K": [0.066, 0.66, 6.5, 56], "600 K": [0.088, 0.63, 6.2, 55], "900 K": [0.65, 0.92, 6.0, 54]}, "undoped_seebeck_coefficient_microvolt_per_K": {"300 K": -359, "600 K": -182, "900 K": -130}, "undoped_seebeck_coefficient_with_scattering_by_density_of_states_microvolt_per_K": {"300 K": -720, "600 K": -370, "900 K": -259}, "undoped_conductivity_over_relaxation_time_1e18_per_ohm_m_s": {"300 K": 7.3e-05, "600 K": 0.055, "900 K": 0.63}, "undoped_carriers_of_each_sign_per_cm3": {"300 K": 740000000000000.0, "600 K": 5.8e+17, "900 K": 6.9e+18}, "fermi_level_above_the_conduction_band_bottom_eV": {"300 K": [-0.09, -0.03, 0.05, 0.27], "600 K": [-0.23, -0.12, 0.01, 0.26], "900 K": [-0.25, -0.21, -0.04, 0.25]}, "conductivity_mass_in_electron_masses": {"300 K": [0.43, 0.43, 0.44, 0.5], "600 K": [0.45, 0.45, 0.45, 0.51], "900 K": [0.47, 0.47, 0.47, 0.52]}, "seebeck_mass_in_electron_masses": {"300 K": [1.2, 1.2, 1.2, 1.3], "600 K": [1.2, 1.2, 1.2, 1.3], "900 K": [1.2, 1.2, 1.2, 1.3]}, "highest_power_factor_over_relaxation_time_1e10_W_per_m_K2_s": {"300 K": 13, "600 K": 36, "900 K": 62}, "doping_at_that_power_factor_per_cm3": {"300 K": 1e+20, "600 K": 3e+20, "900 K": 6e+20}, "seebeck_coefficient_at_that_power_factor_microvolt_per_K": {"300 K": -138, "600 K": -140, "900 K": -140}, "gap_of_these_bands_eV": 0.58}, "ground_state": {"method": "r²SCAN", "program": "dft", "energy_above_hull_meV_per_atom": 0, "magnetic_order": "none"}, "notes_on_the_results": {"notes": ["The bands are r²SCAN's, corrected by a fit to HSE06's own levels at 58 k-points. Near the edges the fit misses a point that is left out of it by about 2 meV, on average.", "The bands have a gap of 0.58 eV, against a gap of 0.61 eV in r²SCAN with spin–orbit coupling.", "Within 0.3 eV of their bottom, the conduction bands have minima at X (3 valleys). Valleys with a barrier of under 15 meV between them count as one.", "The undoped crystal's own electrons and holes change the coefficient by 10 μV/K or more up to 10¹⁸ per cm³ at 600 K and up to 10¹⁹ at 900 K, and the second set's often at heavier doping and lower temperature too. Those values hang on the gap, and on giving electrons and holes the same relaxation time.", "The remaining notes are on the crystal's structure and ground state.", "Learned potentials relaxed some other structures of this formula and put them higher, and DFT didn't calculate them, so one may still be lower."]}, "run_times": {"this_property": ["r²SCAN+SOC single point with band energies, 5 runs (3 atoms, 7×7×7 k-mesh): from 5 s (bands at 7 k-points) to 23 s (bands at 10 k-points) on 4 vCPUs, summing to 63 s.", "Gaussian-process model of a hybrid's correction to the bands, 3 runs: 2 to 3 s each on 4 vCPUs (Intel Xeon), summing to 7 s.", "HSE06+SOC single point with band energies, 2 runs (3 atoms, 5×5×5 k-mesh, light settings): 32 s (bands at 28 k-points) and 41 s (bands at 20 k-points) on 16 vCPUs (AMD EPYC).", "BoltzTraP2, band interpolation and Boltzmann transport (3 atoms, 8 bands, 165 irreducible k-points): 20 s on 4 vCPUs (Intel Xeon).", "BoltzTraP2, band interpolation and search for valleys (3 atoms, 8 bands, 165 irreducible k-points): 11 s on 4 vCPUs (Intel Xeon).", "Together these used 26 vCPU-minutes."]}}